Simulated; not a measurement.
{"formula": "YCuS2", "space_group": "R-3m", "property": "effective masses", "method": {"name": "r²SCAN+rVV10 without spin–orbit coupling or phonons, as the bare bands' conductivity masses, averaged over each edge's carriers at 300 K", "program": "The DFT code and BoltzTraP2 26.3.1", "known_error": "In our tests against HSE06 with spin–orbit coupling, r²SCAN's mean masses were 8% off for the electrons of 12 semiconductors and 13% off for the holes of nine, which were mostly too light."}, "notes": ["A carrier's mass is the harmonic mean over directions.", "The distance to the next band is the least at one k-point, among the states within 0.1 eV of the edge.", "Spin–orbit coupling splits a degenerate valence top, and can make the holes' density-of-states mass lighter.", "Coordinates of k are in the reciprocal axes of the conventional cell.", "The remaining notes are on the crystal's structure and ground state.", "r²SCAN+rVV10 puts Cu's and Ag's filled d levels too high, so such a compound's gap is typically 0.6 to 1.1 eV too narrow, and can close."], "caution": "The crystal's structure or ground state is in some doubt; see the notes after the results.", "structure": {"cell": {"a": 4.056, "c": 21.145}, "sites": [["Y", "3a", 0, 0, 0], ["Cu", "3b", 0, 0, 0.5], ["S", "6c", 0, 0, 0.4002]], "relaxed_in": "r²SCAN+rVV10", "starting_structure": "a calculated one from the Alexandria database"}, "values": {"electron_mass_mₑ": 0.74, "electron_masses_by_direction_mₑ": {"in the ab plane": 0.62, "along c": 1.2}, "electron_density_of_states_mass_mₑ": 3.3, "effective_density_of_conduction_states_at_300_K_per_cm3": 1.5e+20, "conduction_bottom_at": "near k = (0.4, 0, 1.2)", "distance_to_the_next_conduction_band_eV": 1.64, "hole_mass_mₑ": 0.74, "hole_masses_by_direction_mₑ": {"in the ab plane": 0.95, "along c": 0.51}, "hole_density_of_states_mass_mₑ": 1.2, "effective_density_of_valence_states_at_300_K_per_cm3": 3.3e+19, "valence_top_at": "zone-boundary point k = (0, 0, 1.5)", "distance_to_the_next_valence_band_eV": 0.0}, "ground_state": {"method": "r²SCAN+rVV10", "program": "dft", "energy_above_hull_meV_per_atom": 137, "magnetic_order": "none"}, "notes_on_the_results": {"notes": ["Two bands meet at the valence top, to within 5 meV.", "The remaining notes are on the crystal's structure and ground state.", "The crystal lies 137 meV per atom above another structure of this formula, one built by analogy with a form of TbCuS₂, in space group P2_1/c.", "Another structure of this formula, one from the Materials Project in space group Pnma, lies 118 meV per atom below the crystal."]}, "run_times": {"this_property": ["r²SCAN+rVV10 single point with band energies, 7 runs (4 atoms, 108 k-points): from 5 s (bands at 1 k-point) to 11 s (bands at 320 k-points) on 4 vCPUs (Intel Xeon), summing to 61 s.", "BoltzTraP2, band interpolation and Boltzmann transport (4 atoms, 3 bands, 540 irreducible k-points): 28 s on 4 vCPUs (Intel Xeon).", "Together these used 5.9 vCPU-minutes."]}}